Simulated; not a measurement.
{"formula": "Ba2Sc2Bi2S", "space_group": "I4/mmm", "property": "surface energy and work function", "of": {"face": "(1 0 3)", "terminations": ["Ba (out of Ba2Sc), with ScS at 1.98 Å beneath it as cut", "Bi, with BaSc (out of Ba2Sc) at 1.30 Å and Bi at 2.67 Å beneath it as cut"]}, "method": {"name": "r²SCAN+rVV10 on a slab", "program": "dft", "known_error": "In our r²SCAN tests on four faces of Fe and Ni, work functions were 0.25 to 1.0 eV too low, and Fe's mean surface energy matched measurement; other magnets' are untested."}, "notes": ["The slab was started in the crystal's magnetic order, and no other was tried at the face.", "The surface stress is rough: in our test on one face of a metal, it went from 0.8 to 1.9 N/m with the mesh and the thickness.", "The cut isn't flat, but goes round some atoms.", "The cut breaks 12.2 Ba–Bi (3.64 to 3.75 Å), 3.5 Sc–Bi (3.24 Å), 3.5 Sc–Sc (3.50 Å) and 1.7 Sc–S (2.47 Å) bonds per nm², for the two new faces together.", "The slab's two sides differ, so its energy and stress are their means, and any pair of numbers is in the order of the terminations.", "The slab is bare and stoichiometric. A learned potential (PET-OMat) chose its cut and starting positions, from which r²SCAN+rVV10 relaxed it, with its middle held. A reconstruction may have been missed, and no other thickness was tried.", "The values leave out spin–orbit coupling."], "caution": "Some of these results are doubtful; see the notes after them.", "structure": {"cell": {"a": 4.948, "c": 17.868}, "sites": [["Ba", "4e", 0, 0, 0.1732], ["Sc", "4c", 0, 0.5, 0], ["Bi", "4e", 0, 0, 0.383], ["S", "2a", 0, 0, 0]], "relaxed_in": "r²SCAN+rVV10", "starting_structure": "a calculated one from the Alexandria database", "slab": {"atoms": 21, "thickness_A": 11.4, "surface_cell": {"a": 4.95, "b": 11.88, "gamma": 102.0}}}, "values": {"mean_surface_energy_J_per_m2": 0.76, "work_function_eV": [2.28, 3.23], "mean_tensile_surface_stress_averaged_over_directions_N_per_m": 0.4, "outer_atoms_move_out_from_slab_middle_A": [{"Ba": -0.15}, {"Bi": -0.23}]}, "ground_state": {"method": "r²SCAN+rVV10", "program": "dft", "energy_above_hull_meV_per_atom": 21, "magnetic_order": "ferromagnetic", "kind_of_order_is_decided_in_this_method": false}, "notes_on_the_results": {"notes": ["Those differ slightly, which adds to the error of any difference between the runs, and can by itself fail a check.", "Another cut of this face gives 0.73 J/m².", "Another cut of this face gives 0.73 J/m², as the mean of its two sides.", "The remaining notes are on the crystal's structure and ground state.", "The magnetic order is undecided, since the lowest states are too close to rank with confidence. DFT often gives a metal weak moments that the real one lacks, so this one's may not be real."]}, "run_times": {"this_property": ["The learned potential PET-OMat, first guess at the structure, which DFT may not use (7 atoms): 9 s on 4 vCPUs (Intel Xeon).", "The learned potential PET-OMat, screening and relaxations of candidate slabs, 3 runs (at most 96 atoms): from 40 s (1 face) to 2.1 min (13 faces) on 16 vCPUs (AMD EPYC), summing to 3.6 min.", "r²SCAN+rVV10 relaxation in a fixed cell, 7 runs (spin-polarised, cell with vacuum): from 23 s (14 atoms, 64 k-points, 5 steps) to 8.5 min (21 atoms, 32 k-points, 7 steps) on 16 vCPUs, summing to 29 min.", "r²SCAN+rVV10 single point (14 atoms, 121 k-points, spin-polarised, cell with vacuum): 2.7 min on 16 vCPUs (Intel Xeon).", "r²SCAN+rVV10 single point, 11 runs (spin-polarised): from 62 s (7 atoms, 968 k-points) to 3.9 min (21 atoms, 55 k-points, cell with vacuum) on 16 vCPUs, summing to 25 min.", "Together these used 16 vCPU-hours.", "These runs were for 7 cuts of its faces together."]}}